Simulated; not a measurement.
{"material": "RuGa on H-terminated diamond(110)", "family": "contacts to diamond", "design": {"semiconductor": "diamond", "face": "(110)", "contact": "RuGa", "termination": "H"}, "name": "RuGa on H-terminated diamond(110)", "semiconductor": "diamond", "semiconductor_face": "(110)", "contact": "RuGa", "contact_structure": "relaxed from COD 1523920", "contact_space_group": "Pm-3m", "spin": "none, so any magnetic order is left out", "terminating_element": "H", "segregated_element": null, "method": "Periodic cells of alternating semiconductor and contact, each with two interfaces and its own orientation of the contact, which takes the strain. The learned potential PET-MAD chose each cell's endings and arrangement. Our DFT code then relaxed all but the semiconductor's middle in r²SCAN (PAW, 480 eV). A barrier joins r²SCAN's Fermi level to the bulk's HSE06 band edges through the electrostatic potential in that middle, with spin–orbit coupling in the valence edge. It and the interface energy are means of the cell's two interfaces. The interface energy is against the bulk semiconductor and the strained contact, whose strain energy is the learned potential's, at the chemical potentials given, which are in the middle of any range that is left free, and against the pure element for any added atoms. That with no reservoir has each cell at the potentials that favour it least, of those that the two crystals allow. A relaxation has settled once its forces are under 0.12 eV/Å and the next step promises under 0.03 eV, or once they are under 0.35 eV/Å and two steps have gained under 0.03 eV.", "check_against_measurements": {"summary": "This method failed its comparison with measurements on such contacts. Against published hole barriers of 38 contacts on bare or terminated diamond, it was 0.62 eV off (root mean square), and 0.31 eV too high on average. The difference between two contacts or terminations was 0.66 eV off, which ties with the 0.67 eV of predicting none. Compounds and interface energies are unchecked. That comparison came before terminated faces were made to keep their order, and a rerun of most of those cases was no better. The calculated gap is 5.30 eV, against a measured 5.47 (as quoted by Baumann and Nemanich, Journal of Applied Physics 83, 2072, 1998). So these values are this method's, and aren't known to be a real contact's.", "properties": {}}, "notes": ["every interface is clean and at 0 K; the search lets the outer 3 to 4 Å of each crystal mix, which for a reactive metal can take up most or all of the contact, as that may be only 11 Å thick", "the search is short and can miss the lowest arrangement, and the barriers have no image lowering or band bending", "the k-mesh is shifted to leave out the zone's centre, so states at a band's very edge aren't sampled; a negative barrier means that the Fermi level lies in the band, and its size is rough", "VASP supplied the band edges' small steps from the k-mesh to the true extrema, and the spin–orbit shift", "each face has one terminating atom for each of its outer atoms, and the search favoured arrangements that keep that layer on it under the contact"], "caution": "Some of these results are doubtful; see the notes after them.", "electron_barrier_eV": 4.89, "hole_barrier_eV": 0.4, "hse06_band_gap_eV": 5.3, "interface_energy_J_per_m2": 0.27, "interface_energy_with_no_reservoir_J_per_m2": 0.56, "values_are": "means over the cells", "cells_without_a_result": 0, "barrier_standard_error_eV": 0.08, "barrier_standard_error_is": "from the 0.14 eV by which such a contact's cells usually scatter", "chemical_potentials_against_the_elements_eV": {"C": 0.0, "Ru": -0.32, "Ga": -0.32}, "cells": [{"contact_face": "(100)", "contact_strains_percent": [2.8, -3.0], "area_angstrom2": 53.8, "formula": "C144H24Ga30Ru24", "electron_barrier_eV": 4.92, "hole_barrier_eV": 0.38, "interface_energy_J_per_m2": 0.25, "k_mesh": [4, 4, 1], "largest_force_eV_per_angstrom": 0.245, "relaxation_settled": true, "thickest_mixed_layer_angstrom": 0.0, "contact_atoms": 54, "contact_atoms_over_3.6_angstrom_from_the_semiconductors": 54, "structure_from_the_learned_potential": {"lattice_angstrom": [[5.035, 3.561, 0.0], [-5.035, 7.121, 0.0], [-1.161, 1.659, 36.958]], "species": ["Ga", "Ga", "Ga", "Ga", "Ga", "Ga", "Ru", "Ru", "Ru", "Ru", "Ru", "Ru", "Ga", "Ga", "Ga", "Ga", "Ga", "Ga", "H", "H", "H", "H", "H", "H", "H", "H", "H", "H", "H", "H", "C", "C", "C", "C", "C", "C", "C", "C", "C", "C", "C", "C", "C", "C", "C", "C", "C", "C", "C", "C", "C", "C", "C", "C", "C", "C", "C", "C", "C", "C", "C", "C", "C", "C", "C", "C", "C", "C", "C", "C", "C", "C", "C", "C", "C", "C", "C", "C", "C", "C", "C", "C", "C", "C", "C", "C", "C", "C", "C", "C", "C", "C", "C", "C", "C", "C", "C", "C", "C", "C", "C", "C", "C", "C", "C", "C", "C", "C", "C", "C", "C", "C", "C", "C", "C", "C", "C", "C", "C", "C", "C", "C", "C", "C", "C", "C", "C", "C", "C", "C", "C", "C", "C", "C", "C", "C", "C", "C", "C", "C", "C", "C", "C", "C", "C", "C", "C", "C", "C", "C", "C", "C", "C", "C", "C", "C", "C", "C", "C", "C", "C", "C", "C", "C", "C", "C", "C", "C", "C", "C", "C", "C", "C", "C", "H", "H", "H", "H", "H", "H", "H", "H", "H", "H", "H", "H", "Ga", "Ga", "Ga", "Ga", "Ga", "Ga", "Ru", "Ru", "Ru", "Ru", "Ru", "Ru", "Ga", "Ga", "Ga", "Ga", "Ga", "Ga", "Ru", "Ru", "Ru", "Ru", "Ru", "Ru", "Ga", "Ga", "Ga", "Ga", "Ga", "Ga", "Ru", "Ru", "Ru", "Ru", "Ru", "Ru"], "cartesian_positions_angstrom": [[0.383, 7.665, -15.56], [2.062, 5.291, -15.56], [-0.456, 3.511, -15.56], [1.222, 1.137, -15.56], [-2.134, 5.884, -15.56], [3.74, 2.917, -15.56], [2.482, 7.368, -13.98], [-0.036, 5.588, -13.98], [4.16, 4.994, -13.98], [0.803, 9.742, -13.98], [1.642, 3.214, -13.98], [-1.715, 7.961, -13.98], [-0.455, 3.513, -12.7], [0.384, 7.668, -12.7], [2.063, 5.294, -12.7], [1.224, 1.14, -12.7], [-2.133, 5.887, -12.7], [3.741, 2.92, -12.7], [2.525, 6.812, -7.807], [-2.499, 6.815, -7.806], [0.009, 3.251, -7.803], [0.018, 10.371, -7.804], [1.275, 8.314, -7.81], [3.782, 4.757, -7.806], [-1.244, 4.749, -7.81], [1.264, 4.753, -7.808], [2.529, 3.247, -7.798], [0.009, 6.81, -7.808], [-1.241, 8.318, -7.803], [1.265, 1.198, -7.802], [-1.249, 5.353, -6.9], [-2.504, 6.211, -6.896], [0.016, 9.769, -6.892], [2.525, 6.21, -6.896], [-3.76, 5.355, -6.899], [0.008, 2.649, -6.892], [2.53, 2.645, -6.888], [-1.251, 1.797, -6.894], [1.267, 5.354, -6.897], [-1.244, 8.917, -6.89], [1.267, 1.799, -6.891], [0.008, 6.209, -6.896], [0.007, 0.002, -5.663], [-3.77, 8.005, -5.662], [1.263, 8.007, -5.667], [3.783, 4.444, -5.665], [-2.51, 7.121, -5.665], [-2.514, 3.561, -5.665], [-1.256, 4.444, -5.667], [-1.251, 8.004, -5.661], [2.522, 3.562, -5.662], [0.006, 7.12, -5.664], [0.002, 3.562, -5.663], [1.262, 4.444, -5.664], [-1.258, 1.777, -4.405], [0.002, 2.669, -4.403], [0.006, 9.791, -4.404], [1.263, 8.898, -4.405], [1.263, 1.779, -4.404], [-2.514, 6.231, -4.401], [0.005, 6.229, -4.403], [2.519, 6.232, -4.402], [2.523, 2.67, -4.402], [-1.255, 5.338, -4.406], [-1.253, 8.9, -4.404], [1.263, 5.337, -4.406], [-2.518, 7.121, -3.147], [1.259, 8.011, -3.147], [2.518, 3.561, -3.147], [-3.777, 8.011, -3.147], [0.0, 3.561, -3.147], [3.777, 4.451, -3.147], [0.0, 7.121, -3.147], [-1.259, 4.451, -3.147], [0.0, 0.0, -3.147], [-1.259, 8.011, -3.147], [-2.518, 3.561, -3.147], [1.259, 4.451, -3.147], [-1.259, 8.902, -1.888], [-2.518, 6.231, -1.888], [3.777, 5.341, -1.888], [2.518, 2.67, -1.888], [1.259, 5.341, -1.888], [0.0, 2.67, -1.888], [-3.777, 5.341, -1.888], [0.0, 6.231, -1.888], [1.259, 1.78, -1.888], [0.0, 9.792, -1.888], [-1.259, 5.341, -1.888], [2.518, 6.231, -1.888], [0.0, 0.0, -0.629], [-1.259, 8.011, -0.629], [0.0, 3.561, -0.629], [3.777, 4.451, -0.629], [-2.518, 3.561, -0.629], [1.259, 4.451, -0.629], [-2.518, 7.121, -0.629], [1.259, 8.011, -0.629], [2.518, 3.561, -0.629], [1.259, 0.89, -0.629], [0.0, 7.121, -0.629], [-1.259, 4.451, -0.629], [1.259, 1.78, 0.629], [0.0, 9.792, 0.629], [1.259, 5.341, 0.629], [0.0, 2.67, 0.629], [-1.259, 5.341, 0.629], [2.518, 6.231, 0.629], [-1.259, 8.902, 0.629], [-2.518, 6.231, 0.629], [-1.259, 1.78, 0.629], [2.518, 2.67, 0.629], [-3.777, 5.341, 0.629], [0.0, 6.231, 0.629], [2.518, 3.561, 1.888], [1.259, 0.89, 1.888], [-2.518, 3.561, 1.888], [1.259, 4.451, 1.888], [0.0, 7.121, 1.888], [-1.259, 4.451, 1.888], [0.0, 0.0, 1.888], [-1.259, 8.011, 1.888], [0.0, 3.561, 1.888], [3.777, 4.451, 1.888], [-2.518, 7.121, 1.888], [1.259, 8.011, 1.888], [-1.259, 1.78, 3.147], [2.518, 2.67, 3.147], [-1.259, 5.341, 3.147], [2.518, 6.231, 3.147], [-3.777, 5.341, 3.147], [0.0, 6.231, 3.147], [1.259, 1.78, 3.147], [0.0, 9.792, 3.147], [1.259, 5.341, 3.147], [0.0, 2.67, 3.147], [-1.259, 8.902, 3.147], [-2.518, 6.231, 3.147], [0.001, 7.122, 4.402], [-2.511, 3.562, 4.403], [3.78, 4.454, 4.402], [-1.257, 8.013, 4.404], [1.262, 8.01, 4.403], [1.264, 4.45, 4.404], [5.036, 3.561, 4.403], [-1.253, 4.454, 4.405], [-3.775, 8.011, 4.403], [-2.515, 7.12, 4.404], [2.524, 3.56, 4.403], [0.004, 3.56, 4.404], [0.006, 6.23, 5.664], [2.524, 6.229, 5.662], [-1.254, 8.904, 5.664], [3.781, 5.344, 5.662], [-1.254, 5.348, 5.664], [1.262, 8.907, 5.663], [1.265, 5.347, 5.662], [0.003, 9.789, 5.663], [0.005, 2.665, 5.662], [-2.514, 6.229, 5.663], [2.523, 2.666, 5.662], [1.264, 1.784, 5.664], [-1.258, 7.995, 6.896], [0.01, 3.579, 6.89], [1.27, 4.428, 6.886], [0.0, 7.142, 6.893], [-2.511, 3.583, 6.89], [-1.248, 4.429, 6.888], [-2.514, 7.14, 6.894], [0.009, 0.014, 6.898], [1.262, 7.992, 6.891], [2.529, 3.576, 6.895], [-3.771, 7.994, 6.894], [3.787, 4.431, 6.893], [0.008, 2.976, 7.8], [1.259, 8.6, 7.798], [-0.001, 6.533, 7.801], [-2.516, 6.542, 7.808], [0.01, 10.091, 7.807], [-1.257, 8.595, 7.807], [1.267, 1.478, 7.803], [1.275, 5.029, 7.796], [2.529, 2.974, 7.806], [-1.246, 5.029, 7.8], [2.526, 6.542, 7.802], [3.788, 5.031, 7.806], [2.576, 4.574, 12.646], [0.897, 6.947, 12.646], [-3.299, 7.541, 12.646], [-0.781, 9.321, 12.646], [0.058, 2.793, 12.647], [-1.62, 5.167, 12.647], [-2.039, 3.088, 13.929], [-0.361, 0.714, 13.929], [-1.2, 7.242, 13.929], [0.478, 4.868, 13.929], [2.157, 2.494, 13.929], [-3.718, 5.461, 13.929], [-3.297, 7.539, 15.503], [2.578, 4.572, 15.503], [0.9, 6.946, 15.503], [-1.618, 5.166, 15.503], [-0.779, 9.32, 15.503], [0.06, 2.792, 15.503], [2.16, 2.497, 16.947], [-1.197, 7.244, 16.947], [0.481, 4.871, 16.947], [-0.358, 0.717, 16.947], [-3.715, 5.464, 16.947], [-2.037, 3.09, 16.947], [2.579, 4.574, 18.451], [-0.778, 9.322, 18.451], [0.9, 6.948, 18.451], [0.061, 2.794, 18.451], [-3.296, 7.541, 18.451], [-1.617, 5.168, 18.451], [2.16, 2.499, 19.956], [-1.197, 7.246, 19.956], [0.482, 4.872, 19.956], [-0.358, 0.718, 19.956], [-3.715, 5.466, 19.956], [-2.036, 3.092, 19.956]]}, "structure_relaxed_in_r2scan": {"lattice_angstrom": [[5.035, 3.561, 0.0], [-5.035, 7.121, 0.0], [-1.162, 1.656, 36.885]], "species": ["Ga", "Ga", "Ga", "Ga", "Ga", "Ga", "Ru", "Ru", "Ru", "Ru", "Ru", "Ru", "Ga", "Ga", "Ga", "Ga", "Ga", "Ga", "H", "H", "H", "H", "H", "H", "H", "H", "H", "H", "H", "H", "C", "C", "C", "C", "C", "C", "C", "C", "C", "C", "C", "C", "C", "C", "C", "C", "C", "C", "C", "C", "C", "C", "C", "C", "C", "C", "C", "C", "C", "C", "C", "C", "C", "C", "C", "C", "C", "C", "C", "C", "C", "C", "C", "C", "C", "C", "C", "C", "C", "C", "C", "C", "C", "C", "C", "C", "C", "C", "C", "C", "C", "C", "C", "C", "C", "C", "C", "C", "C", "C", "C", "C", "C", "C", "C", "C", "C", "C", "C", "C", "C", "C", "C", "C", "C", "C", "C", "C", "C", "C", "C", "C", "C", "C", "C", "C", "C", "C", "C", "C", "C", "C", "C", "C", "C", "C", "C", "C", "C", "C", "C", "C", "C", "C", "C", "C", "C", "C", "C", "C", "C", "C", "C", "C", "C", "C", "C", "C", "C", "C", "C", "C", "C", "C", "C", "C", "C", "C", "C", "C", "C", "C", "C", "C", "H", "H", "H", "H", "H", "H", "H", "H", "H", "H", "H", "H", "Ga", "Ga", "Ga", "Ga", "Ga", "Ga", "Ru", "Ru", "Ru", "Ru", "Ru", "Ru", "Ga", "Ga", "Ga", "Ga", "Ga", "Ga", "Ru", "Ru", "Ru", "Ru", "Ru", "Ru", "Ga", "Ga", "Ga", "Ga", "Ga", "Ga", "Ru", "Ru", "Ru", "Ru", "Ru", "Ru"], "cartesian_positions_angstrom": [[0.384, 7.665, -15.474], [2.062, 5.291, -15.474], [-0.456, 3.511, -15.474], [1.223, 1.137, -15.474], [-2.134, 5.885, -15.474], [3.74, 2.917, -15.474], [2.482, 7.368, -13.907], [-0.036, 5.588, -13.908], [4.16, 4.994, -13.908], [0.803, 9.742, -13.908], [1.642, 3.214, -13.908], [-1.715, 7.962, -13.907], [-0.456, 3.511, -12.638], [0.383, 7.665, -12.638], [2.062, 5.291, -12.638], [1.223, 1.137, -12.638], [-2.134, 5.885, -12.638], [3.741, 2.918, -12.638], [2.508, 6.814, -7.812], [-2.517, 6.814, -7.811], [-0.004, 3.244, -7.813], [0.001, 10.371, -7.809], [1.265, 8.324, -7.819], [3.775, 4.765, -7.811], [-1.26, 4.765, -7.816], [1.255, 4.763, -7.816], [2.52, 3.242, -7.81], [-0.005, 6.811, -7.822], [-1.256, 8.326, -7.81], [1.249, 1.205, -7.809], [-1.263, 5.36, -6.9], [-2.519, 6.214, -6.898], [0.003, 9.773, -6.896], [2.514, 6.214, -6.899], [-3.774, 5.358, -6.903], [-0.003, 2.651, -6.896], [2.517, 2.65, -6.894], [-1.263, 1.8, -6.896], [1.254, 5.36, -6.901], [-1.258, 8.924, -6.896], [1.255, 1.801, -6.895], [-0.004, 6.218, -6.904], [0.002, 0.004, -5.666], [-3.777, 8.008, -5.668], [1.26, 8.011, -5.671], [3.778, 4.447, -5.665], [-2.516, 7.124, -5.666], [-2.516, 3.566, -5.667], [-1.257, 4.45, -5.665], [-1.256, 8.009, -5.668], [2.518, 3.563, -5.666], [0.001, 7.125, -5.667], [0.002, 3.564, -5.667], [1.261, 4.448, -5.669], [-1.258, 1.781, -4.402], [0.002, 2.673, -4.405], [0.002, 9.793, -4.407], [1.26, 8.899, -4.405], [1.258, 1.777, -4.404], [-2.518, 6.233, -4.401], [-0.001, 6.234, -4.405], [2.518, 6.233, -4.405], [2.517, 2.67, -4.403], [-1.26, 5.341, -4.402], [-1.257, 8.902, -4.406], [1.258, 5.339, -4.406], [-2.518, 7.121, -3.147], [1.259, 8.011, -3.147], [2.518, 3.561, -3.147], [-3.777, 8.011, -3.147], [0.0, 3.561, -3.147], [3.777, 4.451, -3.147], [0.0, 7.121, -3.147], [-1.259, 4.451, -3.147], [0.0, 0.0, -3.147], [-1.259, 8.011, -3.147], [-2.518, 3.561, -3.147], [1.259, 4.451, -3.147], [-1.259, 8.902, -1.888], [-2.518, 6.231, -1.888], [3.777, 5.341, -1.888], [2.518, 2.67, -1.888], [1.259, 5.341, -1.888], [0.0, 2.67, -1.888], [-3.777, 5.341, -1.888], [0.0, 6.231, -1.888], [1.259, 1.78, -1.888], [0.0, 9.792, -1.888], [-1.259, 5.341, -1.888], [2.518, 6.231, -1.888], [0.0, 0.0, -0.629], [-1.259, 8.011, -0.629], [0.0, 3.561, -0.629], [3.777, 4.451, -0.629], [-2.518, 3.561, -0.629], [1.259, 4.451, -0.629], [-2.518, 7.121, -0.629], [1.259, 8.011, -0.629], [2.518, 3.561, -0.629], [1.259, 0.89, -0.629], [0.0, 7.121, -0.629], [-1.259, 4.451, -0.629], [1.259, 1.78, 0.629], [0.0, 9.792, 0.629], [1.259, 5.341, 0.629], [0.0, 2.67, 0.629], [-1.259, 5.341, 0.629], [2.518, 6.231, 0.629], [-1.259, 8.902, 0.629], [-2.518, 6.231, 0.629], [-1.259, 1.78, 0.629], [2.518, 2.67, 0.629], [-3.777, 5.341, 0.629], [0.0, 6.231, 0.629], [2.518, 3.561, 1.888], [1.259, 0.89, 1.888], [-2.518, 3.561, 1.888], [1.259, 4.451, 1.888], [0.0, 7.121, 1.888], [-1.259, 4.451, 1.888], [0.0, 0.0, 1.888], [-1.259, 8.011, 1.888], [0.0, 3.561, 1.888], [3.777, 4.451, 1.888], [-2.518, 7.121, 1.888], [1.259, 8.011, 1.888], [-1.259, 1.78, 3.147], [2.518, 2.67, 3.147], [-1.259, 5.341, 3.147], [2.518, 6.231, 3.147], [-3.777, 5.341, 3.147], [0.0, 6.231, 3.147], [1.259, 1.78, 3.147], [0.0, 9.792, 3.147], [1.259, 5.341, 3.147], [0.0, 2.67, 3.147], [-1.259, 8.902, 3.147], [-2.518, 6.231, 3.147], [0.002, 7.125, 4.403], [-2.515, 3.562, 4.404], [3.78, 4.452, 4.404], [-1.259, 8.016, 4.408], [1.262, 8.016, 4.406], [1.263, 4.454, 4.408], [5.037, 3.556, 4.405], [-1.256, 4.454, 4.404], [-3.777, 8.015, 4.405], [-2.517, 7.12, 4.406], [2.521, 3.558, 4.403], [0.002, 3.562, 4.407], [0.001, 6.232, 5.668], [2.521, 6.23, 5.667], [-1.258, 8.906, 5.668], [3.782, 5.344, 5.67], [-1.257, 5.345, 5.667], [1.261, 8.906, 5.668], [1.26, 5.347, 5.669], [0.0, 9.79, 5.668], [0.004, 2.669, 5.667], [-2.516, 6.228, 5.67], [2.521, 2.67, 5.667], [1.261, 1.787, 5.668], [-1.262, 7.994, 6.899], [0.002, 3.58, 6.896], [1.262, 4.428, 6.897], [-0.0, 7.144, 6.899], [-2.517, 3.583, 6.899], [-1.256, 4.43, 6.893], [-2.519, 7.14, 6.9], [0.007, 0.017, 6.901], [1.259, 7.995, 6.899], [2.518, 3.574, 6.9], [-3.773, 7.999, 6.9], [3.779, 4.426, 6.899], [0.007, 2.986, 7.812], [1.258, 8.592, 7.813], [-0.001, 6.538, 7.809], [-2.518, 6.54, 7.812], [0.006, 10.108, 7.819], [-1.261, 8.582, 7.819], [1.262, 1.479, 7.812], [1.264, 5.018, 7.816], [2.519, 2.978, 7.815], [-1.26, 5.022, 7.81], [2.52, 6.55, 7.816], [3.779, 5.029, 7.811], [2.578, 4.574, 12.605], [0.9, 6.947, 12.605], [-3.296, 7.541, 12.605], [-0.779, 9.321, 12.605], [0.06, 2.793, 12.605], [-1.618, 5.167, 12.605], [-2.038, 3.09, 13.875], [-0.359, 0.716, 13.875], [-1.198, 7.244, 13.876], [0.48, 4.87, 13.875], [2.158, 2.497, 13.875], [-3.716, 5.464, 13.874], [-3.296, 7.541, 15.442], [2.578, 4.574, 15.442], [0.9, 6.947, 15.442], [-1.618, 5.167, 15.442], [-0.779, 9.321, 15.442], [0.06, 2.793, 15.442], [2.159, 2.497, 16.932], [-1.198, 7.244, 16.932], [0.48, 4.87, 16.932], [-0.359, 0.716, 16.932], [-3.716, 5.464, 16.932], [-2.038, 3.09, 16.932], [2.578, 4.574, 18.426], [-0.779, 9.321, 18.426], [0.9, 6.947, 18.426], [0.06, 2.793, 18.426], [-3.296, 7.541, 18.426], [-1.618, 5.167, 18.426], [2.159, 2.497, 19.921], [-1.198, 7.244, 19.921], [0.48, 4.87, 19.921], [-0.359, 0.716, 19.921], [-3.716, 5.464, 19.921], [-2.038, 3.09, 19.921]]}}, {"contact_face": "(100)", "contact_strains_percent": [2.8, -3.0], "area_angstrom2": 53.8, "formula": "C180H24Ga30Ru24", "electron_barrier_eV": 4.89, "hole_barrier_eV": 0.4, "interface_energy_J_per_m2": 0.28, "k_mesh": [6, 2, 1], "largest_force_eV_per_angstrom": 0.262, "relaxation_settled": true, "thickest_mixed_layer_angstrom": 0.0, "contact_atoms": 54, "contact_atoms_over_3.6_angstrom_from_the_semiconductors": 54, "structure_from_the_learned_potential": {"lattice_angstrom": [[2.518, 3.561, 0.0], [-10.071, 7.121, 0.0], [1.588, -0.71, 40.842]], "species": ["Ga", "Ga", "Ga", "Ga", "Ga", "Ga", "Ru", "Ru", "Ru", "Ru", "Ru", "Ru", "Ga", "Ga", "Ga", "Ga", "Ga", "Ga", "H", "H", "H", "H", "H", "H", "H", "H", "H", "H", "H", "H", "C", "C", "C", "C", "C", "C", "C", "C", "C", "C", "C", "C", "C", "C", "C", "C", "C", "C", "C", "C", "C", "C", "C", "C", "C", "C", "C", "C", "C", "C", "C", "C", "C", "C", "C", "C", "C", "C", "C", "C", "C", "C", "C", "C", "C", "C", "C", "C", "C", "C", "C", "C", "C", "C", "C", "C", "C", "C", "C", "C", "C", "C", "C", "C", "C", "C", "C", "C", "C", "C", "C", "C", "C", "C", "C", "C", "C", "C", "C", "C", "C", "C", "C", "C", "C", "C", "C", "C", "C", "C", "C", "C", "C", "C", "C", "C", "C", "C", "C", "C", "C", "C", "C", "C", "C", "C", "C", "C", "C", "C", "C", "C", "C", "C", "C", "C", "C", "C", "C", "C", "C", "C", "C", "C", "C", "C", "C", "C", "C", "C", "C", "C", "C", "C", "C", "C", "C", "C", "C", "C", "C", "C", "C", "C", "C", "C", "C", "C", "C", "C", "C", "C", "C", "C", "C", "C", "C", "C", "C", "C", "C", "C", "C", "C", "C", "C", "C", "C", "C", "C", "C", "C", "C", "C", "C", "C", "C", "C", "C", "C", "H", "H", "H", "H", "H", "H", "H", "H", "H", "H", "H", "H", "Ga", "Ga", "Ga", "Ga", "Ga", "Ga", "Ru", "Ru", "Ru", "Ru", "Ru", "Ru", "Ga", "Ga", "Ga", "Ga", "Ga", "Ga", "Ru", "Ru", "Ru", "Ru", "Ru", "Ru", "Ga", "Ga", "Ga", "Ga", "Ga", "Ga", "Ru", "Ru", "Ru", "Ru", "Ru", "Ru"], "cartesian_positions_angstrom": [[-5.854, 8.266, -18.124], [-2.077, 2.925, -18.124], [0.86, 3.518, -18.124], [-8.791, 7.672, -18.124], [-2.497, 5.892, -18.124], [-5.434, 5.298, -18.124], [-7.534, 9.449, -16.551], [-0.82, 4.702, -16.551], [-3.758, 4.108, -16.551], [-7.115, 6.482, -16.551], [-0.401, 1.735, -16.551], [-4.177, 7.076, -16.551], [0.859, 3.517, -15.259], [-8.792, 7.672, -15.259], [-2.078, 2.924, -15.259], [-5.855, 8.265, -15.259], [-5.435, 5.298, -15.259], [-2.498, 5.891, -15.259], [-6.291, 4.745, -10.316], [-3.784, 4.755, -10.319], [-1.256, 4.752, -10.321], [-2.527, 6.812, -10.32], [-7.555, 10.372, -10.321], [-8.81, 8.319, -10.324], [-0.004, 3.25, -10.326], [-5.04, 6.811, -10.315], [-1.263, 1.189, -10.314], [-2.528, 3.251, -10.318], [-6.29, 8.319, -10.321], [-7.555, 6.807, -10.326], [-6.301, 5.351, -9.408], [1.255, 1.796, -9.411], [-1.265, 5.353, -9.409], [-5.042, 6.205, -9.406], [-2.526, 6.212, -9.408], [-0.004, 2.652, -9.412], [-3.782, 5.352, -9.405], [-7.561, 9.774, -9.408], [-6.302, 8.921, -9.41], [-7.559, 6.212, -9.41], [-1.265, 1.795, -9.405], [-2.524, 2.649, -9.407], [-7.556, 7.12, -8.179], [-5.04, 3.559, -8.178], [-5.041, 7.117, -8.177], [-8.816, 8.007, -8.182], [-6.3, 4.441, -8.176], [-6.298, 8.01, -8.179], [-10.075, 7.119, -8.178], [-1.263, 4.444, -8.175], [-3.781, 4.443, -8.174], [-0.003, 3.559, -8.179], [-1.261, 0.885, -8.173], [-2.523, 3.558, -8.176], [-7.557, 6.231, -6.92], [-5.042, 6.227, -6.917], [-2.523, 6.228, -6.918], [-6.3, 5.336, -6.92], [-6.297, 8.898, -6.918], [-8.813, 8.897, -6.922], [-7.555, 9.788, -6.921], [-3.783, 5.338, -6.922], [0.001, 2.669, -6.92], [-1.262, 5.339, -6.92], [-2.52, 2.667, -6.916], [-1.259, 1.78, -6.918], [-3.779, 4.45, -5.663], [-5.041, 7.124, -5.664], [-3.782, 8.012, -5.658], [-7.552, 7.122, -5.661], [-6.296, 8.012, -5.661], [-5.04, 3.562, -5.662], [-10.071, 7.121, -5.665], [-8.811, 8.009, -5.665], [-0.0, 3.561, -5.663], [-2.522, 3.561, -5.661], [-1.263, 4.448, -5.662], [-1.259, 0.888, -5.663], [-3.779, 5.34, -4.404], [-5.034, 6.234, -4.405], [-6.292, 5.342, -4.399], [-6.293, 8.9, -4.404], [-7.552, 6.23, -4.405], [-2.519, 6.229, -4.402], [-0.002, 2.668, -4.404], [-7.55, 9.791, -4.405], [1.26, 1.781, -4.408], [-1.259, 5.34, -4.404], [-2.519, 2.669, -4.406], [-1.261, 1.78, -4.406], [-7.553, 7.121, -3.147], [-6.294, 8.011, -3.147], [-2.518, 7.121, -3.147], [-3.777, 4.451, -3.147], [-5.036, 7.121, -3.147], [-3.777, 8.011, -3.147], [-2.518, 3.561, -3.147], [-1.259, 4.451, -3.147], [-7.553, 10.682, -3.147], [-8.812, 8.011, -3.147], [0.0, 3.561, -3.147], [-1.259, 0.89, -3.147], [-6.294, 8.902, -1.888], [-7.553, 6.231, -1.888], [-3.777, 5.341, -1.888], [-2.518, 6.231, -1.888], [-6.294, 5.341, -1.888], [-5.036, 6.231, -1.888], [-1.259, 5.341, -1.888], [-2.518, 2.67, -1.888], [-8.812, 8.902, -1.888], [-7.553, 9.792, -1.888], [-1.259, 1.78, -1.888], [0.0, 2.67, -1.888], [-7.553, 7.121, -0.629], [-6.294, 8.011, -0.629], [-2.518, 7.121, -0.629], [-3.777, 4.451, -0.629], [-5.036, 7.121, -0.629], [-3.777, 8.011, -0.629], [-2.518, 3.561, -0.629], [-1.259, 4.451, -0.629], [-7.553, 10.682, -0.629], [-8.812, 8.011, -0.629], [0.0, 3.561, -0.629], [1.259, 4.451, -0.629], [-6.294, 8.902, 0.629], [-7.553, 6.231, 0.629], [-3.777, 5.341, 0.629], [-2.518, 6.231, 0.629], [-6.294, 5.341, 0.629], [-5.036, 6.231, 0.629], [-1.259, 5.341, 0.629], [-2.518, 2.67, 0.629], [-8.812, 8.902, 0.629], [-7.553, 9.792, 0.629], [-1.259, 1.78, 0.629], [0.0, 2.67, 0.629], [-7.553, 7.121, 1.888], [-6.294, 8.011, 1.888], [-2.518, 7.121, 1.888], [-3.777, 4.451, 1.888], [-5.036, 7.121, 1.888], [-3.777, 8.011, 1.888], [-2.518, 3.561, 1.888], [-1.259, 4.451, 1.888], [-7.553, 10.682, 1.888], [-8.812, 8.011, 1.888], [0.0, 3.561, 1.888], [1.259, 4.451, 1.888], [-6.294, 8.902, 3.147], [-7.553, 6.231, 3.147], [-3.777, 5.341, 3.147], [-2.518, 6.231, 3.147], [-6.294, 5.341, 3.147], [-5.036, 6.231, 3.147], [-1.259, 5.341, 3.147], [-2.518, 2.67, 3.147], [-8.812, 8.902, 3.147], [-7.553, 9.792, 3.147], [-1.259, 1.78, 3.147], [0.0, 2.67, 3.147], [-7.557, 7.124, 4.404], [-0.005, 0.002, 4.404], [-1.26, 4.45, 4.4], [-8.817, 8.009, 4.4], [-3.784, 8.01, 4.402], [-5.042, 3.563, 4.404], [-0.006, 3.558, 4.402], [-6.296, 8.009, 4.402], [-5.039, 7.12, 4.405], [1.252, 4.449, 4.403], [-3.779, 4.447, 4.401], [-2.518, 3.562, 4.401], [-7.561, 6.23, 5.659], [-7.558, 9.794, 5.662], [1.259, 1.775, 5.661], [-6.303, 5.338, 5.661], [-0.005, 2.666, 5.66], [-2.526, 6.232, 5.662], [-3.782, 5.335, 5.663], [-1.267, 1.775, 5.666], [-2.524, 2.669, 5.658], [-6.302, 8.898, 5.662], [-5.043, 6.227, 5.661], [-1.267, 5.338, 5.66], [-0.006, 0.002, 6.924], [-7.56, 7.12, 6.918], [-8.818, 8.004, 6.922], [-0.008, 3.561, 6.924], [-3.785, 8.005, 6.92], [1.252, 4.441, 6.922], [-3.784, 4.441, 6.923], [-5.045, 3.56, 6.925], [-6.303, 8.004, 6.92], [-2.526, 3.558, 6.918], [-5.043, 7.121, 6.921], [-1.269, 4.444, 6.921], [-6.304, 8.916, 8.15], [-1.271, 1.792, 8.151], [-7.564, 9.768, 8.151], [-2.531, 6.21, 8.153], [-2.528, 2.649, 8.148], [-7.563, 6.211, 8.151], [-0.012, 2.648, 8.151], [1.248, 1.793, 8.152], [-5.046, 6.209, 8.147], [-6.303, 5.356, 8.15], [-3.79, 5.355, 8.149], [-1.27, 5.356, 8.151], [-6.299, 8.312, 9.06], [-7.558, 10.37, 9.061], [-2.529, 6.809, 9.066], [-1.27, 1.194, 9.064], [-7.565, 6.808, 9.066], [-2.526, 3.248, 9.06], [-6.306, 4.753, 9.061], [-0.013, 3.252, 9.06], [-8.809, 8.316, 9.064], [-3.791, 4.752, 9.059], [-1.264, 4.748, 9.058], [-5.05, 6.813, 9.055], [-0.905, 5.186, 13.945], [-7.619, 9.933, 13.945], [-3.843, 4.592, 13.945], [-7.2, 6.966, 13.945], [-0.486, 2.218, 13.944], [-4.262, 7.559, 13.945], [-2.164, 3.404, 15.239], [-5.941, 8.745, 15.239], [-8.878, 8.151, 15.239], [0.773, 3.997, 15.239], [-2.584, 6.371, 15.239], [-5.521, 5.778, 15.239], [-0.486, 2.217, 16.808], [-0.906, 5.184, 16.808], [-7.62, 9.931, 16.808], [-3.843, 4.59, 16.808], [-7.2, 6.964, 16.808], [-4.263, 7.558, 16.808], [0.772, 3.997, 18.256], [-8.88, 8.151, 18.256], [-2.585, 6.371, 18.256], [-2.166, 3.404, 18.256], [-5.942, 8.745, 18.256], [-5.523, 5.778, 18.256], [-0.487, 2.216, 19.763], [-7.621, 9.931, 19.763], [-3.844, 4.59, 19.763], [-0.907, 5.183, 19.763], [-7.201, 6.964, 19.763], [-4.264, 7.557, 19.763], [0.77, 3.996, 21.271], [-8.881, 8.15, 21.271], [-2.587, 6.37, 21.271], [-2.167, 3.402, 21.271], [-5.944, 8.743, 21.271], [-5.524, 5.776, 21.271]]}, "structure_relaxed_in_r2scan": {"lattice_angstrom": [[2.518, 3.561, 0.0], [-10.071, 7.121, 0.0], [1.591, -0.707, 40.813]], "species": ["Ga", "Ga", "Ga", "Ga", "Ga", "Ga", "Ru", "Ru", "Ru", "Ru", "Ru", "Ru", "Ga", "Ga", "Ga", "Ga", "Ga", "Ga", "H", "H", "H", "H", "H", "H", "H", "H", "H", "H", "H", "H", "C", "C", "C", "C", "C", "C", "C", "C", "C", "C", "C", "C", "C", "C", "C", "C", "C", "C", "C", "C", "C", "C", "C", "C", "C", "C", "C", "C", "C", "C", "C", "C", "C", "C", "C", "C", "C", "C", "C", "C", "C", "C", "C", "C", "C", "C", "C", "C", "C", "C", "C", "C", "C", "C", "C", "C", "C", "C", "C", "C", "C", "C", "C", "C", "C", "C", "C", "C", "C", "C", "C", "C", "C", "C", "C", "C", "C", "C", "C", "C", "C", "C", "C", "C", "C", "C", "C", "C", "C", "C", "C", "C", "C", "C", "C", "C", "C", "C", "C", "C", "C", "C", "C", "C", "C", "C", "C", "C", "C", "C", "C", "C", "C", "C", "C", "C", "C", "C", "C", "C", "C", "C", "C", "C", "C", "C", "C", "C", "C", "C", "C", "C", "C", "C", "C", "C", "C", "C", "C", "C", "C", "C", "C", "C", "C", "C", "C", "C", "C", "C", "C", "C", "C", "C", "C", "C", "C", "C", "C", "C", "C", "C", "C", "C", "C", "C", "C", "C", "C", "C", "C", "C", "C", "C", "C", "C", "C", "C", "C", "C", "H", "H", "H", "H", "H", "H", "H", "H", "H", "H", "H", "H", "Ga", "Ga", "Ga", "Ga", "Ga", "Ga", "Ru", "Ru", "Ru", "Ru", "Ru", "Ru", "Ga", "Ga", "Ga", "Ga", "Ga", "Ga", "Ru", "Ru", "Ru", "Ru", "Ru", "Ru", "Ga", "Ga", "Ga", "Ga", "Ga", "Ga", "Ru", "Ru", "Ru", "Ru", "Ru", "Ru"], "cartesian_positions_angstrom": [[-5.854, 8.265, -18.069], [-2.077, 2.924, -18.069], [0.86, 3.518, -18.069], [-8.791, 7.672, -18.069], [-2.497, 5.891, -18.069], [-5.434, 5.298, -18.069], [-7.533, 9.451, -16.482], [-0.819, 4.704, -16.482], [-3.756, 4.11, -16.482], [-7.114, 6.484, -16.482], [-0.4, 1.736, -16.482], [-4.176, 7.077, -16.482], [0.859, 3.516, -15.195], [-8.792, 7.67, -15.195], [-2.078, 2.923, -15.195], [-5.855, 8.264, -15.195], [-5.435, 5.297, -15.195], [-2.498, 5.89, -15.195], [-6.305, 4.762, -10.332], [-3.779, 4.764, -10.327], [-1.262, 4.755, -10.329], [-2.519, 6.804, -10.328], [-7.559, 10.364, -10.337], [-8.819, 8.319, -10.332], [-0.004, 3.252, -10.332], [-5.042, 6.798, -10.325], [-1.265, 1.205, -10.331], [-2.52, 3.243, -10.332], [-6.308, 8.327, -10.334], [-7.562, 6.81, -10.331], [-6.306, 5.357, -9.417], [1.249, 1.795, -9.418], [-1.264, 5.351, -9.415], [-5.044, 6.204, -9.41], [-2.518, 6.211, -9.411], [-0.004, 2.656, -9.418], [-3.778, 5.361, -9.413], [-7.564, 9.769, -9.422], [-6.302, 8.924, -9.42], [-7.561, 6.215, -9.416], [-1.26, 1.8, -9.416], [-2.524, 2.646, -9.418], [-7.558, 7.126, -8.185], [-5.042, 3.563, -8.18], [-5.046, 7.122, -8.183], [-8.82, 8.004, -8.187], [-6.304, 4.443, -8.188], [-6.301, 8.011, -8.19], [-10.077, 7.119, -8.19], [-1.265, 4.44, -8.185], [-3.781, 4.443, -8.186], [-0.002, 3.564, -8.186], [-1.261, 0.887, -8.186], [-2.524, 3.557, -8.187], [-7.557, 6.234, -6.921], [-5.044, 6.229, -6.92], [-2.52, 6.23, -6.918], [-6.303, 5.337, -6.926], [-6.298, 8.903, -6.926], [-8.816, 8.898, -6.924], [-7.559, 9.792, -6.922], [-3.782, 5.342, -6.926], [-0.002, 2.673, -6.922], [-1.262, 5.337, -6.925], [-2.521, 2.667, -6.923], [-1.26, 1.78, -6.923], [-3.778, 4.449, -5.67], [-5.036, 7.126, -5.666], [-3.777, 8.014, -5.663], [-7.554, 7.122, -5.662], [-6.297, 8.015, -5.664], [-5.037, 3.562, -5.662], [-10.071, 7.123, -5.666], [-8.812, 8.012, -5.662], [0.0, 3.559, -5.66], [-2.518, 3.561, -5.668], [-1.258, 4.449, -5.664], [-1.26, 0.889, -5.665], [-3.777, 5.338, -4.41], [-5.032, 6.232, -4.409], [-6.289, 5.343, -4.405], [-6.298, 8.905, -4.405], [-7.552, 6.228, -4.405], [-2.52, 6.229, -4.405], [-0.004, 2.666, -4.403], [-7.556, 9.794, -4.408], [1.258, 1.782, -4.404], [-1.261, 5.341, -4.407], [-2.521, 2.672, -4.408], [-1.264, 1.779, -4.406], [-7.553, 7.121, -3.147], [-6.294, 8.011, -3.147], [-2.518, 7.121, -3.147], [-3.777, 4.451, -3.147], [-5.036, 7.121, -3.147], [-3.777, 8.011, -3.147], [-2.518, 3.561, -3.147], [-1.259, 4.451, -3.147], [-7.553, 10.682, -3.147], [-8.812, 8.011, -3.147], [0.0, 3.561, -3.147], [-1.259, 0.89, -3.147], [-6.294, 8.902, -1.888], [-7.553, 6.231, -1.888], [-3.777, 5.341, -1.888], [-2.518, 6.231, -1.888], [-6.294, 5.341, -1.888], [-5.036, 6.231, -1.888], [-1.259, 5.341, -1.888], [-2.518, 2.67, -1.888], [-8.812, 8.902, -1.888], [-7.553, 9.792, -1.888], [-1.259, 1.78, -1.888], [0.0, 2.67, -1.888], [-7.553, 7.121, -0.629], [-6.294, 8.011, -0.629], [-2.518, 7.121, -0.629], [-3.777, 4.451, -0.629], [-5.036, 7.121, -0.629], [-3.777, 8.011, -0.629], [-2.518, 3.561, -0.629], [-1.259, 4.451, -0.629], [-7.553, 10.682, -0.629], [-8.812, 8.011, -0.629], [0.0, 3.561, -0.629], [1.259, 4.451, -0.629], [-6.294, 8.902, 0.629], [-7.553, 6.231, 0.629], [-3.777, 5.341, 0.629], [-2.518, 6.231, 0.629], [-6.294, 5.341, 0.629], [-5.036, 6.231, 0.629], [-1.259, 5.341, 0.629], [-2.518, 2.67, 0.629], [-8.812, 8.902, 0.629], [-7.553, 9.792, 0.629], [-1.259, 1.78, 0.629], [0.0, 2.67, 0.629], [-7.553, 7.121, 1.888], [-6.294, 8.011, 1.888], [-2.518, 7.121, 1.888], [-3.777, 4.451, 1.888], [-5.036, 7.121, 1.888], [-3.777, 8.011, 1.888], [-2.518, 3.561, 1.888], [-1.259, 4.451, 1.888], [-7.553, 10.682, 1.888], [-8.812, 8.011, 1.888], [0.0, 3.561, 1.888], [1.259, 4.451, 1.888], [-6.294, 8.902, 3.147], [-7.553, 6.231, 3.147], [-3.777, 5.341, 3.147], [-2.518, 6.231, 3.147], [-6.294, 5.341, 3.147], [-5.036, 6.231, 3.147], [-1.259, 5.341, 3.147], [-2.518, 2.67, 3.147], [-8.812, 8.902, 3.147], [-7.553, 9.792, 3.147], [-1.259, 1.78, 3.147], [0.0, 2.67, 3.147], [-7.55, 7.121, 4.408], [-0.002, 0.0, 4.407], [-1.254, 4.453, 4.409], [-8.812, 8.01, 4.405], [-3.777, 8.013, 4.408], [-5.036, 3.561, 4.407], [0.002, 3.557, 4.41], [-6.291, 8.013, 4.408], [-5.034, 7.118, 4.41], [1.257, 4.453, 4.41], [-3.774, 4.45, 4.407], [-2.513, 3.562, 4.408], [-7.551, 6.23, 5.666], [-7.546, 9.794, 5.667], [1.269, 1.779, 5.664], [-6.291, 5.341, 5.667], [0.008, 2.667, 5.668], [-2.513, 6.231, 5.665], [-3.772, 5.339, 5.666], [-1.254, 1.78, 5.669], [-2.513, 2.67, 5.665], [-6.291, 8.899, 5.67], [-5.03, 6.23, 5.67], [-1.254, 5.341, 5.669], [0.004, 0.004, 6.93], [-7.55, 7.122, 6.929], [-8.808, 8.01, 6.928], [0.003, 3.562, 6.928], [-3.774, 8.008, 6.929], [1.262, 4.447, 6.931], [-3.772, 4.446, 6.928], [-5.032, 3.563, 6.928], [-6.292, 8.008, 6.933], [-2.514, 3.56, 6.93], [-5.033, 7.124, 6.931], [-1.256, 4.447, 6.93], [-6.287, 8.921, 8.162], [-1.252, 1.801, 8.16], [-7.547, 9.773, 8.161], [-2.513, 6.214, 8.162], [-2.511, 2.652, 8.164], [-7.547, 6.216, 8.164], [0.008, 2.654, 8.163], [1.265, 1.797, 8.162], [-5.032, 6.213, 8.163], [-6.291, 5.359, 8.16], [-3.772, 5.361, 8.158], [-1.254, 5.36, 8.159], [-6.288, 8.324, 9.077], [-7.546, 10.369, 9.076], [-2.513, 6.81, 9.077], [-1.252, 1.207, 9.076], [-7.546, 6.813, 9.079], [-2.509, 3.248, 9.079], [-6.292, 4.764, 9.075], [0.01, 3.249, 9.078], [-8.805, 8.324, 9.078], [-3.772, 4.768, 9.074], [-1.255, 4.765, 9.075], [-5.032, 6.81, 9.077], [-0.906, 5.184, 13.886], [-7.62, 9.931, 13.886], [-3.844, 4.591, 13.886], [-7.201, 6.964, 13.886], [-0.487, 2.217, 13.886], [-4.264, 7.558, 13.886], [-2.165, 3.404, 15.173], [-5.942, 8.745, 15.174], [-8.879, 8.151, 15.173], [0.772, 3.997, 15.174], [-2.585, 6.371, 15.173], [-5.522, 5.778, 15.174], [-0.487, 2.217, 16.76], [-0.907, 5.184, 16.76], [-7.621, 9.931, 16.76], [-3.844, 4.59, 16.76], [-7.201, 6.964, 16.76], [-4.264, 7.558, 16.76], [0.771, 3.996, 18.245], [-8.88, 8.15, 18.245], [-2.586, 6.37, 18.245], [-2.166, 3.403, 18.245], [-5.943, 8.744, 18.245], [-5.523, 5.776, 18.245], [-0.487, 2.217, 19.752], [-7.621, 9.931, 19.752], [-3.844, 4.59, 19.752], [-0.907, 5.184, 19.752], [-7.201, 6.964, 19.752], [-4.264, 7.558, 19.752], [0.773, 3.998, 21.26], [-8.879, 8.152, 21.26], [-2.584, 6.372, 21.26], [-2.165, 3.404, 21.26], [-5.941, 8.745, 21.26], [-5.522, 5.778, 21.26]]}}, {"contact_face": "(100)", "contact_strains_percent": [4.5, -4.6], "area_angstrom2": 44.8, "formula": "C150H20Ga25Ru20", "electron_barrier_eV": 4.87, "hole_barrier_eV": 0.43, "interface_energy_J_per_m2": 0.3, "k_mesh": [6, 4, 1], "largest_force_eV_per_angstrom": 0.207, "relaxation_settled": true, "thickest_mixed_layer_angstrom": 0.0, "contact_atoms": 45, "contact_atoms_over_3.6_angstrom_from_the_semiconductors": 45, "structure_from_the_learned_potential": {"lattice_angstrom": [[2.518, 3.561, 0.0], [-7.553, 7.121, 0.0], [-2.609, -0.119, 39.584]], "species": ["Ga", "Ga", "Ga", "Ga", "Ga", "Ru", "Ru", "Ru", "Ru", "Ru", "Ga", "Ga", "Ga", "Ga", "Ga", "H", "H", "H", "H", "H", "H", "H", "H", "H", "H", "C", "C", "C", "C", "C", "C", "C", "C", "C", "C", "C", "C", "C", "C", "C", "C", "C", "C", "C", "C", "C", "C", "C", "C", "C", "C", "C", "C", "C", "C", "C", "C", "C", "C", "C", "C", "C", "C", "C", "C", "C", "C", "C", "C", "C", "C", "C", "C", "C", "C", "C", "C", "C", "C", "C", "C", "C", "C", "C", "C", "C", "C", "C", "C", "C", "C", "C", "C", "C", "C", "C", "C", "C", "C", "C", "C", "C", "C", "C", "C", "C", "C", "C", "C", "C", "C", "C", "C", "C", "C", "C", "C", "C", "C", "C", "C", "C", "C", "C", "C", "C", "C", "C", "C", "C", "C", "C", "C", "C", "C", "C", "C", "C", "C", "C", "C", "C", "C", "C", "C", "C", "C", "C", "C", "C", "C", "C", "C", "C", "C", "C", "C", "C", "C", "C", "C", "C", "C", "C", "C", "C", "C", "C", "C", "C", "C", "C", "C", "C", "C", "H", "H", "H", "H", "H", "H", "H", "H", "H", "H", "Ga", "Ga", "Ga", "Ga", "Ga", "Ru", "Ru", "Ru", "Ru", "Ru", "Ga", "Ga", "Ga", "Ga", "Ga", "Ru", "Ru", "Ru", "Ru", "Ru", "Ga", "Ga", "Ga", "Ga", "Ga", "Ru", "Ru", "Ru", "Ru", "Ru"], "cartesian_positions_angstrom": [[-5.635, 5.806, -16.177], [-6.139, 8.655, -16.179], [-2.613, 6.518, -16.179], [0.912, 4.382, -16.179], [-2.111, 3.67, -16.178], [-3.876, 4.735, -14.6], [-4.379, 7.582, -14.604], [-4.879, 10.43, -14.6], [-0.852, 5.445, -14.604], [-0.351, 2.598, -14.603], [-5.637, 5.803, -13.288], [-2.614, 6.517, -13.304], [-2.113, 3.668, -13.3], [-6.14, 8.654, -13.303], [0.912, 4.38, -13.3], [-2.522, 2.987, -9.068], [-1.26, 1.468, -9.066], [-3.779, 5.04, -9.06], [-5.039, 6.537, -9.065], [-5.037, 10.096, -9.061], [-1.264, 5.034, -9.061], [-3.777, 8.596, -9.067], [-0.002, 2.977, -9.06], [-6.3, 8.601, -9.052], [-2.523, 6.534, -9.056], [-2.524, 3.581, -8.152], [1.254, 4.433, -8.151], [-3.781, 4.435, -8.15], [-1.264, 4.432, -8.151], [-5.04, 7.141, -8.153], [-0.005, 0.018, -8.151], [-6.3, 7.995, -8.146], [-3.78, 7.994, -8.153], [-0.004, 3.58, -8.15], [-2.52, 7.139, -8.149], [-2.522, 2.669, -6.924], [-1.263, 5.343, -6.922], [-3.779, 8.906, -6.923], [-3.781, 5.344, -6.92], [-1.262, 1.783, -6.922], [-5.039, 6.228, -6.923], [-0.004, 2.668, -6.92], [-5.039, 9.788, -6.921], [-2.522, 6.228, -6.92], [-6.298, 8.905, -6.918], [-2.521, 3.561, -5.665], [1.256, 4.451, -5.663], [-5.038, 7.122, -5.663], [-5.039, 10.681, -5.662], [-3.779, 8.011, -5.665], [-3.779, 4.452, -5.661], [-1.26, 4.451, -5.664], [-0.002, 3.56, -5.662], [-2.519, 7.121, -5.662], [-6.298, 8.011, -5.662], [-1.26, 5.341, -4.405], [-3.778, 8.902, -4.406], [-2.519, 2.671, -4.405], [1.258, 1.781, -4.404], [-1.261, 1.78, -4.404], [-5.037, 6.231, -4.405], [-3.779, 5.342, -4.406], [-0.002, 2.67, -4.405], [-5.036, 9.791, -4.406], [-2.52, 6.231, -4.403], [-5.036, 7.121, -3.147], [-3.777, 8.011, -3.147], [-2.518, 3.561, -3.147], [-1.259, 4.451, -3.147], [-2.518, 7.121, -3.147], [-3.777, 4.451, -3.147], [-5.036, 10.682, -3.147], [-6.294, 8.011, -3.147], [0.0, 3.561, -3.147], [1.259, 4.451, -3.147], [-3.777, 8.902, -1.888], [-5.036, 6.231, -1.888], [-1.259, 5.341, -1.888], [-2.518, 2.67, -1.888], [-3.777, 5.341, -1.888], [-2.518, 6.231, -1.888], [1.259, 1.78, -1.888], [-5.036, 9.792, -1.888], [-1.259, 1.78, -1.888], [0.0, 2.67, -1.888], [-5.036, 7.121, -0.629], [-3.777, 8.011, -0.629], [-2.518, 3.561, -0.629], [-1.259, 4.451, -0.629], [-2.518, 7.121, -0.629], [-3.777, 4.451, -0.629], [-7.553, 7.121, -0.629], [-6.294, 8.011, -0.629], [0.0, 3.561, -0.629], [1.259, 4.451, -0.629], [-3.777, 8.902, 0.629], [-5.036, 6.231, 0.629], [-1.259, 5.341, 0.629], [-2.518, 2.67, 0.629], [-3.777, 5.341, 0.629], [-2.518, 6.231, 0.629], [1.259, 1.78, 0.629], [-5.036, 9.792, 0.629], [-1.259, 1.78, 0.629], [0.0, 2.67, 0.629], [-5.036, 7.121, 1.888], [-3.777, 8.011, 1.888], [-2.518, 3.561, 1.888], [-1.259, 4.451, 1.888], [-2.518, 7.121, 1.888], [-3.777, 4.451, 1.888], [-5.036, 10.682, 1.888], [-6.294, 8.011, 1.888], [0.0, 3.561, 1.888], [1.259, 4.451, 1.888], [-3.777, 8.902, 3.147], [-5.036, 6.231, 3.147], [-1.259, 5.341, 3.147], [-2.518, 2.67, 3.147], [-3.777, 5.341, 3.147], [-2.518, 6.231, 3.147], [-6.294, 8.902, 3.147], [-5.036, 9.792, 3.147], [-1.259, 1.78, 3.147], [0.0, 2.67, 3.147], [-3.775, 8.01, 4.403], [1.258, 4.451, 4.404], [-2.517, 7.122, 4.405], [-5.034, 7.122, 4.403], [-0.001, 0.002, 4.403], [-2.518, 3.562, 4.402], [-6.294, 8.01, 4.404], [-3.776, 4.451, 4.404], [-1.259, 4.451, 4.405], [0.0, 3.562, 4.403], [-2.516, 6.233, 5.663], [-5.035, 9.792, 5.66], [-3.777, 8.902, 5.66], [-3.774, 5.343, 5.662], [-5.035, 6.231, 5.661], [-1.259, 5.341, 5.663], [-0.0, 2.67, 5.659], [-1.26, 1.781, 5.663], [-6.294, 8.902, 5.66], [-2.518, 2.672, 5.66], [-2.517, 7.123, 6.921], [-5.035, 10.682, 6.918], [-3.776, 4.452, 6.919], [-1.258, 4.452, 6.921], [-2.518, 3.561, 6.918], [-6.294, 8.013, 6.918], [-3.776, 8.013, 6.919], [0.001, 3.56, 6.918], [1.259, 4.451, 6.92], [-5.036, 7.122, 6.918], [-3.776, 5.346, 8.175], [-2.516, 2.668, 8.175], [-5.035, 9.79, 8.176], [0.0, 2.669, 8.177], [-2.517, 6.227, 8.178], [-3.776, 8.907, 8.176], [-5.035, 6.23, 8.174], [-6.293, 8.907, 8.178], [-1.258, 1.785, 8.175], [-1.258, 5.344, 8.179], [-3.777, 4.433, 9.403], [-2.518, 3.58, 9.404], [-5.036, 7.14, 9.402], [1.261, 4.434, 9.401], [-6.292, 7.995, 9.406], [-3.777, 7.992, 9.402], [-2.518, 7.141, 9.406], [0.002, 0.021, 9.405], [0.002, 3.582, 9.405], [-1.259, 4.434, 9.408], [-2.517, 2.98, 10.316], [-3.776, 5.033, 10.314], [-5.035, 6.537, 10.31], [-1.259, 1.477, 10.308], [-5.037, 10.101, 10.316], [-6.286, 8.591, 10.323], [0.002, 2.984, 10.319], [-3.775, 8.592, 10.314], [-2.513, 6.546, 10.322], [-1.261, 5.028, 10.322], [-1.694, 4.268, 14.61], [-2.202, 7.116, 14.604], [-1.193, 1.419, 14.617], [-5.22, 6.403, 14.615], [-5.726, 9.25, 14.61], [-0.439, 6.048, 15.914], [-3.457, 5.333, 15.914], [0.067, 3.197, 15.915], [-6.984, 7.468, 15.917], [-3.962, 8.182, 15.914], [-1.695, 4.266, 17.488], [-2.2, 7.114, 17.487], [-1.193, 1.417, 17.488], [-5.22, 6.401, 17.488], [-5.724, 9.25, 17.488], [-0.438, 6.047, 18.938], [0.066, 3.198, 18.938], [-6.984, 7.47, 18.938], [-3.962, 8.182, 18.938], [-3.458, 5.334, 18.938], [-1.696, 4.265, 20.447], [-1.193, 1.416, 20.447], [-5.725, 9.25, 20.447], [-5.221, 6.401, 20.447], [-2.2, 7.114, 20.447], [-0.439, 6.045, 21.957], [0.066, 3.196, 21.957], [-6.985, 7.469, 21.957], [-3.964, 8.181, 21.957], [-3.46, 5.332, 21.957]]}, "structure_relaxed_in_r2scan": {"lattice_angstrom": [[2.518, 3.561, 0.0], [-7.553, 7.121, 0.0], [-2.611, -0.122, 39.601]], "species": ["Ga", "Ga", "Ga", "Ga", "Ga", "Ru", "Ru", "Ru", "Ru", "Ru", "Ga", "Ga", "Ga", "Ga", "Ga", "H", "H", "H", "H", "H", "H", "H", "H", "H", "H", "C", "C", "C", "C", "C", "C", "C", "C", "C", "C", "C", "C", "C", "C", "C", "C", "C", "C", "C", "C", "C", "C", "C", "C", "C", "C", "C", "C", "C", "C", "C", "C", "C", "C", "C", "C", "C", "C", "C", "C", "C", "C", "C", "C", "C", "C", "C", "C", "C", "C", "C", "C", "C", "C", "C", "C", "C", "C", "C", "C", "C", "C", "C", "C", "C", "C", "C", "C", "C", "C", "C", "C", "C", "C", "C", "C", "C", "C", "C", "C", "C", "C", "C", "C", "C", "C", "C", "C", "C", "C", "C", "C", "C", "C", "C", "C", "C", "C", "C", "C", "C", "C", "C", "C", "C", "C", "C", "C", "C", "C", "C", "C", "C", "C", "C", "C", "C", "C", "C", "C", "C", "C", "C", "C", "C", "C", "C", "C", "C", "C", "C", "C", "C", "C", "C", "C", "C", "C", "C", "C", "C", "C", "C", "C", "C", "C", "C", "C", "C", "C", "H", "H", "H", "H", "H", "H", "H", "H", "H", "H", "Ga", "Ga", "Ga", "Ga", "Ga", "Ru", "Ru", "Ru", "Ru", "Ru", "Ga", "Ga", "Ga", "Ga", "Ga", "Ru", "Ru", "Ru", "Ru", "Ru", "Ga", "Ga", "Ga", "Ga", "Ga", "Ru", "Ru", "Ru", "Ru", "Ru"], "cartesian_positions_angstrom": [[-5.632, 5.81, -16.152], [-6.137, 8.659, -16.155], [-2.61, 6.522, -16.155], [0.915, 4.386, -16.152], [-2.108, 3.674, -16.152], [-3.87, 4.74, -14.568], [-4.374, 7.588, -14.602], [-4.879, 10.437, -14.569], [-0.85, 5.452, -14.589], [-0.345, 2.603, -14.586], [-5.634, 5.809, -13.28], [-2.615, 6.524, -13.282], [-2.104, 3.669, -13.28], [-6.133, 8.653, -13.282], [0.908, 4.388, -13.279], [-2.524, 2.986, -9.073], [-1.262, 1.474, -9.066], [-3.781, 5.03, -9.076], [-5.038, 6.542, -9.078], [-5.04, 10.111, -9.078], [-1.27, 5.028, -9.073], [-3.785, 8.59, -9.074], [-0.007, 2.986, -9.075], [-6.3, 8.589, -9.071], [-2.527, 6.547, -9.075], [-2.526, 3.581, -8.158], [1.252, 4.431, -8.156], [-3.784, 4.435, -8.161], [-1.266, 4.434, -8.156], [-5.039, 7.137, -8.161], [-0.005, 0.021, -8.16], [-6.297, 7.99, -8.157], [-3.784, 7.995, -8.16], [-0.007, 3.579, -8.158], [-2.525, 7.142, -8.16], [-2.524, 2.671, -6.924], [-1.266, 5.348, -6.926], [-3.782, 8.906, -6.929], [-3.78, 5.343, -6.928], [-1.267, 1.784, -6.927], [-5.039, 6.228, -6.928], [-0.009, 2.669, -6.928], [-5.042, 9.79, -6.929], [-2.525, 6.233, -6.928], [-6.303, 8.905, -6.929], [-2.523, 3.562, -5.662], [1.255, 4.453, -5.664], [-5.04, 7.12, -5.665], [-5.039, 10.681, -5.666], [-3.781, 8.012, -5.67], [-3.78, 4.454, -5.665], [-1.263, 4.454, -5.664], [-0.004, 3.56, -5.666], [-2.521, 7.123, -5.665], [-6.298, 8.013, -5.667], [-1.263, 5.343, -4.404], [-3.782, 8.897, -4.409], [-2.521, 2.671, -4.405], [1.256, 1.779, -4.406], [-1.262, 1.782, -4.405], [-5.042, 6.229, -4.406], [-3.78, 5.342, -4.405], [-0.002, 2.671, -4.406], [-5.039, 9.791, -4.407], [-2.522, 6.233, -4.407], [-5.036, 7.121, -3.147], [-3.777, 8.011, -3.147], [-2.518, 3.561, -3.147], [-1.259, 4.451, -3.147], [-2.518, 7.121, -3.147], [-3.777, 4.451, -3.147], [-5.036, 10.682, -3.147], [-6.294, 8.011, -3.147], [0.0, 3.561, -3.147], [1.259, 4.451, -3.147], [-3.777, 8.902, -1.888], [-5.036, 6.231, -1.888], [-1.259, 5.341, -1.888], [-2.518, 2.67, -1.888], [-3.777, 5.341, -1.888], [-2.518, 6.231, -1.888], [1.259, 1.78, -1.888], [-5.036, 9.792, -1.888], [-1.259, 1.78, -1.888], [0.0, 2.67, -1.888], [-5.036, 7.121, -0.629], [-3.777, 8.011, -0.629], [-2.518, 3.561, -0.629], [-1.259, 4.451, -0.629], [-2.518, 7.121, -0.629], [-3.777, 4.451, -0.629], [-7.553, 7.121, -0.629], [-6.294, 8.011, -0.629], [0.0, 3.561, -0.629], [1.259, 4.451, -0.629], [-3.777, 8.902, 0.629], [-5.036, 6.231, 0.629], [-1.259, 5.341, 0.629], [-2.518, 2.67, 0.629], [-3.777, 5.341, 0.629], [-2.518, 6.231, 0.629], [1.259, 1.78, 0.629], [-5.036, 9.792, 0.629], [-1.259, 1.78, 0.629], [0.0, 2.67, 0.629], [-5.036, 7.121, 1.888], [-3.777, 8.011, 1.888], [-2.518, 3.561, 1.888], [-1.259, 4.451, 1.888], [-2.518, 7.121, 1.888], [-3.777, 4.451, 1.888], [-5.036, 10.682, 1.888], [-6.294, 8.011, 1.888], [0.0, 3.561, 1.888], [1.259, 4.451, 1.888], [-3.777, 8.902, 3.147], [-5.036, 6.231, 3.147], [-1.259, 5.341, 3.147], [-2.518, 2.67, 3.147], [-3.777, 5.341, 3.147], [-2.518, 6.231, 3.147], [-6.294, 8.902, 3.147], [-5.036, 9.792, 3.147], [-1.259, 1.78, 3.147], [0.0, 2.67, 3.147], [-3.775, 8.008, 4.404], [1.26, 4.452, 4.406], [-2.516, 7.116, 4.408], [-5.037, 7.12, 4.406], [0.0, 0.0, 4.405], [-2.517, 3.56, 4.407], [-6.295, 8.014, 4.407], [-3.777, 4.451, 4.406], [-1.258, 4.451, 4.406], [0.001, 3.56, 4.406], [-2.516, 6.23, 5.671], [-5.033, 9.794, 5.666], [-3.776, 8.9, 5.664], [-3.775, 5.341, 5.666], [-5.035, 6.231, 5.665], [-1.257, 5.338, 5.668], [0.001, 2.673, 5.667], [-1.257, 1.78, 5.667], [-6.293, 8.904, 5.668], [-2.517, 2.67, 5.668], [-2.516, 7.121, 6.928], [-5.032, 10.681, 6.928], [-3.775, 4.451, 6.926], [-1.259, 4.45, 6.929], [-2.518, 3.558, 6.929], [-6.293, 8.016, 6.93], [-3.775, 8.011, 6.924], [0.002, 3.561, 6.928], [1.261, 4.452, 6.928], [-5.036, 7.12, 6.923], [-3.777, 5.345, 8.185], [-2.517, 2.667, 8.191], [-5.031, 9.789, 8.189], [-0.001, 2.672, 8.191], [-2.513, 6.224, 8.185], [-3.773, 8.903, 8.185], [-5.035, 6.233, 8.186], [-6.294, 8.912, 8.19], [-1.257, 1.782, 8.192], [-1.255, 5.34, 8.193], [-3.77, 4.432, 9.416], [-2.512, 3.578, 9.421], [-5.037, 7.142, 9.417], [1.258, 4.433, 9.424], [-6.295, 7.998, 9.419], [-3.773, 7.991, 9.416], [-2.512, 7.141, 9.411], [0.001, 0.02, 9.419], [-0.0, 3.578, 9.425], [-1.256, 4.434, 9.428], [-2.51, 2.984, 10.337], [-3.774, 5.023, 10.334], [-5.035, 6.549, 10.333], [-1.259, 1.468, 10.338], [-5.039, 10.108, 10.336], [-6.298, 8.594, 10.334], [0.002, 2.981, 10.34], [-3.773, 8.587, 10.332], [-2.511, 6.544, 10.323], [-1.253, 5.029, 10.346], [-1.696, 4.269, 14.583], [-2.198, 7.115, 14.597], [-1.192, 1.417, 14.591], [-5.22, 6.402, 14.594], [-5.725, 9.251, 14.597], [-0.435, 6.047, 15.895], [-3.457, 5.334, 15.897], [0.064, 3.199, 15.893], [-6.983, 7.47, 15.899], [-3.962, 8.182, 15.895], [-1.696, 4.266, 17.466], [-2.2, 7.114, 17.467], [-1.193, 1.417, 17.466], [-5.221, 6.401, 17.467], [-5.726, 9.25, 17.468], [-0.438, 6.045, 18.954], [0.065, 3.197, 18.956], [-6.984, 7.469, 18.955], [-3.962, 8.181, 18.956], [-3.459, 5.332, 18.955], [-1.696, 4.265, 20.458], [-1.194, 1.417, 20.457], [-5.725, 9.25, 20.458], [-5.221, 6.401, 20.457], [-2.2, 7.114, 20.458], [-0.437, 6.046, 21.959], [0.066, 3.198, 21.964], [-6.983, 7.47, 21.955], [-3.962, 8.183, 21.964], [-3.458, 5.334, 21.958]]}}], "notes_on_the_results": {"notes": ["at hole barriers under 0.59 eV the Fermi level is inside r²SCAN's own valence band, whose holes may hold the barrier up", "the search could add or remove atoms at the chemical potentials given, as if from a reservoir, and the interface energy includes what that gained; had the two crystals been their only source, with pure elements left over, the same cells would give 0.56 J/m², or less if those elements reacted in turn"]}, "run_times": ["structure search with the learned potential PET-MAD, 5 runs (120 to 258 atoms): 1,120 to 2,175 s each on 16 vCPUs (AMD EPYC).", "r²SCAN relaxation in our DFT code, 3 runs (215 to 258 atoms): 241 to 697 s each on 16 vCPUs (AMD EPYC, Intel Xeon).", "r²SCAN single point in our DFT code, 3 runs (215 to 258 atoms): 484 to 925 s each on 16 vCPUs (AMD EPYC)."]}